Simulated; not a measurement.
{"title": "The residual resistivity of TiSi2 (C54) with Ge on sites of Si, 2.9 for each 100 of all its sites, which is 4% of its Si sites: a null result", "composition, at.%": {"Ti": 33.3, "Si": 63.8, "Ge": 2.9}, "the perfect crystal": "TiSi2 (C54), Fddd (70)", "series": ["The residual resistivity of TiSi2 (C54) with Ge on sites of Si", "The residual resistivity of TiSi2 (C54) with defects, about 3 for each 100 of all the crystal's sites", "The residual resistivity of silicides with Ge on sites of Si, about 3 for each 100 of all the crystal's sites"], "method": "The Kubo–Greenwood formula, summed by our own script on the levels and velocities of plane-wave PAW DFT in VASP 6.6.1, in r²SCAN, PBEsol and LDA, all on structures that PBEsol relaxed at 400 eV on 2×2×2 k-points. Each method has one self-consistent run on each cell, on 8 other inequivalent k-points, at 400 eV, with a Gaussian smearing of 0.1 eV and the PBE PAW datasets Si, Ti_pv and Ge. The runs have no spin, and no moments were tried. A periodic cell conducts perfectly by itself, so each one's conductivity, as a mean over directions, was summed with an added scattering rate η of 0.1 to 0.5 eV (a Lorentzian's half width), and fitted to 1/(ρ + aη) + cη. The result is the cells' mean ρ, and the extrapolation is our own. The atoms are at rest, so it leaves out phonons, as well as grain boundaries, surfaces, spin–orbit coupling and localisation beyond the cell.", "structures found by": "Three supercells of different shapes each had 70 Ti and 140 Si sites. In each, 6 random Si atoms were replaced by Ge. Each cell was shaken and relaxed on the learned potential PET-MAD, and PBEsol then relaxed its atoms and its cell. The disorder is frozen in, and wasn't annealed. We didn't calculate whether the crystal would hold so much, or would hold it in this form, so a real film may instead have other defects, clusters or a second phase.", "our tests": "We compared about 680 of our results with about 3 defects for each 100 sites, in PBEsol, with the dilute limit by another method and program, which they needn't match exactly. In hosts with ample carriers, about 530 defects with no spin gave a median of 0.99 times that limit, with four fifths between 0.78 and 1.22 times, and all between 0.3 and 2.5. Another 70 weak scatterers, whose limit is under 5 µΩ·cm, gave 0.8 to 2.3 times, and 34 that were run with spin 0.2 to 1.9. In semimetals and other hosts with few carriers, 46 gave 0.1 to 3.3 times. That leaves out the cases that we call unresolved and ten whose guests lay in another place, and no larger amount was compared. The functionals share these errors, so their spread is no bound on them.", "lab check": "This method narrowly passed its lab check on crystals. r²SCAN (or PBEsol, for three with moments) was off by a factor of 1.32 on average, where our limit for passing is 1.35, against the measured residual resistivities of 21 crystals with 2 to 26% of vacancies or solutes. It gave 0.6 to 1.3 times the measured value, but 3.5 times for one nitride whose perfect crystal is unstable. It put in the right order all ten pairs that differ only in amount, and whose measured values differ by over 20%. None had interstitials or exchanged atoms, and none was of NiAl, TiN, Ru, Mo, Rh or Ir.", "results": {"r²SCAN": {"the residual resistivity, in µΩ·cm": null, "what the fit gave, which isn't to be taken as the resistivity, µΩ·cm": 2.1, "the same for the perfect crystal, which should give zero, µΩ·cm": 1.1, "states at the Fermi level, per eV and atom": 0.35, "the perfect crystal's states there": 0.36}, "PBEsol": {"the residual resistivity, in µΩ·cm": null, "what the fit gave, which isn't to be taken as the resistivity, µΩ·cm": 2.3, "the same for the perfect crystal, which should give zero, µΩ·cm": 1.4, "states at the Fermi level, per eV and atom": 0.38, "the perfect crystal's states there": 0.39}, "LDA": {"the residual resistivity, in µΩ·cm": null, "what the fit gave, which isn't to be taken as the resistivity, µΩ·cm": 2.3, "the same for the perfect crystal, which should give zero, µΩ·cm": 1.4, "states at the Fermi level, per eV and atom": 0.39, "the perfect crystal's states there": 0.4}}, "each element's rough share of the states at the Fermi level within the atoms' spheres, in r²SCAN, %": {"Ti": 82, "Si": 17, "Ge": 1}, "the relaxed cells, in PBEsol": {"density, g/cm³": 4.3, "the perfect crystal's density, g/cm³": 4.18, "swelling over the perfect crystal with as many sites, % by volume (unsure by 0.5 points or more)": 0.7, "the largest principal strain of any cell against the perfect crystal, at equal volumes, % (unsure by up to 2 points)": 0.2, "rms move of the atoms from their sites, Å": 0.02, "shortest and typical distance from an atom of the first element to the nearest of the second, Å": {"Ge–Ge": [2.61, 4.82], "Ge–Ti": [2.55, 2.55], "Ge–Si": [2.53, 2.57], "Ti–Ti": [3.15, 3.18], "Ti–Si": [2.52, 2.54], "Si–Si": [2.48, 2.52]}}, "the first cell": {"vectors, Å": [[-4.766, -12.281, 4.255], [4.773, 4.102, 12.8], [-11.932, 8.199, 4.268]], "atoms, Å": [["Si", -3.57, -8.85, 6.39], ["Si", -14.31, -2.7, 12.78], ["Si", -2.38, -5.43, 8.53], ["Si", -3.58, -3.38, 6.4], ["Si", -3.62, -0.69, 6.43], ["Si", -2.39, -2.75, 8.53], ["Si", -2.39, 2.76, 8.53], ["Si", -1.2, 0.72, 6.4], ["Si", -1.2, 3.4, 6.4], ["Si", 0.0, 1.34, 8.54], ["Si", -4.77, -5.42, 12.79], ["Si", -3.58, -7.47, 10.66], ["Si", -3.58, -4.79, 10.66], ["Si", -2.38, -6.83, 12.79], ["Si", -2.42, -1.35, 12.83], ["Si", -1.19, -3.41, 10.66], ["Si", 0.01, -2.75, 12.79], ["Si", 0.0, 2.76, 12.8], ["Si", 1.22, 0.74, 10.68], ["Si", 1.18, 3.4, 10.67], ["Si", 2.4, 1.35, 12.81], ["Si", -2.36, -5.43, 17.02], ["Si", -1.19, -7.47, 14.91], ["Si", -1.18, -4.78, 14.91], ["Si", -4.79, -10.93, 4.21], ["Si", -4.77, -5.44, 4.26], ["Si", 1.2, -3.38, 14.92], ["Si", 1.2, -0.7, 14.93], ["Si", -2.38, -6.85, 4.26], ["Si", -1.19, -3.39, 2.14], ["Si", -1.19, -0.72, 2.1], ["Si", -11.91, 5.42, 8.54], ["Si", -4.77, -9.51, 8.52], ["Si", -5.98, 0.72, 6.4], ["Si", -5.97, 3.4, 6.41], ["Si", -4.78, 1.35, 8.53], ["Si", -9.53, -5.43, 12.78], ["Si", -3.58, 4.81, 6.4], ["Si", -8.34, -4.79, 10.65], ["Si", -2.39, 5.44, 8.53], ["Si", -7.15, -1.33, 12.79], ["Si", -5.96, -3.38, 10.66], ["Si", -5.97, -0.69, 10.66], ["Si", -4.78, -2.75, 12.79], ["Si", -4.77, 2.76, 12.8], ["Si", -3.6, 0.74, 10.66], ["Si", -3.58, 3.4, 10.66], ["Si", -2.39, 1.35, 12.79], ["Si", -2.38, 6.86, 12.8], ["Si", -1.2, 4.82, 10.67], ["Si", -5.96, -4.79, 14.92], ["Si", 0.0, 5.44, 12.8], ["Si", -4.77, -1.33, 17.06], ["Si", -3.57, -3.37, 14.92], ["Si", -3.59, -0.69, 14.94], ["Si", -2.38, -2.74, 17.06], ["Si", -7.16, -1.34, 4.26], ["Si", -1.2, 0.72, 14.93], ["Si", -1.2, 3.4, 14.93], ["Si", -4.8, -2.77, 4.26], ["Si", -4.81, 2.75, 4.3], ["Si", -3.58, 0.68, 2.13], ["Si", -2.39, 1.38, 4.26], ["Si", -7.15, -5.42, 8.52], ["Si", -5.94, -7.45, 6.39], ["Si", -5.96, -4.79, 6.39], ["Si", -4.76, -6.84, 8.53], ["Si", -4.78, -1.34, 8.54], ["Si", -8.35, 4.8, 6.4], ["Si", -13.09, -4.81, 10.65], ["Si", -7.15, 5.44, 8.53], ["Si", -11.92, -1.32, 12.79], ["Si", -10.72, -3.37, 10.65], ["Si", -10.73, -0.69, 10.66], ["Si", -9.54, -2.75, 12.79], ["Si", -9.54, 2.76, 12.79], ["Si", -8.35, 0.72, 10.66], ["Si", -8.35, 3.39, 10.66], ["Si", -7.16, 1.35, 12.79], ["Si", -7.15, 6.83, 12.8], ["Si", -5.96, 4.81, 10.67], ["Si", -5.94, 7.47, 10.66], ["Si", -4.77, 5.44, 12.8], ["Si", -9.5, -1.3, 17.05], ["Si", -8.34, -3.37, 14.92], ["Si", -8.33, -0.69, 14.92], ["Si", -7.16, -2.74, 17.05], ["Si", -7.15, 2.77, 17.06], ["Si", -5.96, 0.72, 14.92], ["Si", -5.96, 3.4, 14.93], ["Si", -4.77, 1.35, 17.06], ["Si", -9.54, 2.76, 4.27], ["Si", -3.58, 4.81, 14.93], ["Si", -3.57, 7.49, 14.93], ["Si", -7.17, 1.34, 4.27], ["Si", -11.91, -5.43, 8.52], ["Si", -10.76, -7.45, 6.38], ["Si", -10.73, -4.78, 6.39], ["Si", -9.54, -6.84, 8.52], ["Si", -9.54, -1.33, 8.53], ["Si", -8.35, -3.37, 6.39], ["Si", -8.35, -0.7, 6.4], ["Si", -7.16, -2.75, 8.53], ["Si", -7.16, 2.76, 8.53], ["Si", -13.11, 0.73, 10.66], ["Si", -1.19, -4.8, 6.4], ["Si", -11.92, 1.36, 12.8], ["Si", 0.02, -1.35, 8.51], ["Si", -10.73, 4.8, 10.67], ["Si", -10.76, 7.48, 10.66], ["Si", -9.54, 5.44, 12.8], ["Si", 2.36, 2.78, 8.54], ["Si", -13.12, -0.66, 14.93], ["Si", 0.01, -5.42, 12.79], ["Si", -10.72, 0.73, 14.92], ["Si", -10.73, 3.4, 14.93], ["Si", -9.53, 1.36, 17.06], ["Si", -9.54, 6.86, 17.06], ["Si", -8.34, 4.82, 14.93], ["Si", -8.34, 7.5, 14.93], ["Si", -7.15, 5.45, 17.07], ["Si", -7.15, 10.95, 17.06], ["Si", -5.92, 8.89, 14.98], ["Si", -10.73, -0.68, 19.18], ["Si", -9.53, 5.45, 4.28], ["Si", -14.31, -1.33, 8.52], ["Si", -8.34, 0.73, 19.18], ["Si", -13.12, -0.69, 6.39], ["Si", -11.92, -2.75, 8.52], ["Si", -11.93, 2.76, 8.53], ["Si", -10.73, 0.72, 6.4], ["Si", -10.74, 3.39, 6.4], ["Si", -9.54, 1.35, 8.53], ["Si", -9.54, 6.86, 8.53], ["Ti", -1.19, -6.13, 10.66], ["Ti", -2.38, -8.18, 8.52], ["Ti", -1.2, 2.08, 10.67], ["Ti", -2.39, 0.01, 8.52], ["Ti", -3.58, -6.13, 14.92], ["Ti", 0.0, 4.1, 8.53], ["Ti", -1.19, -2.04, 14.93], ["Ti", -2.39, -4.08, 12.79], ["Ti", -3.59, -2.06, 2.12], ["Ti", 0.01, 0.01, 12.82], ["Ti", -5.96, -10.23, 6.38], ["Ti", 2.38, 4.1, 12.79], ["Ti", -3.57, -6.13, 6.39], ["Ti", -4.77, -8.19, 4.25], ["Ti", -1.19, -2.05, 6.41], ["Ti", -2.38, -4.11, 4.27], ["Ti", 1.18, 2.06, 6.4], ["Ti", 0.0, 0.01, 4.27], ["Ti", -3.58, 6.15, 10.67], ["Ti", -4.77, 4.1, 8.53], ["Ti", -5.96, -2.03, 14.93], ["Ti", -7.15, -4.08, 12.79], ["Ti", -3.58, 2.06, 14.93], ["Ti", -4.77, 0.01, 12.8], ["Ti", -1.2, 6.15, 14.94], ["Ti", -2.39, 4.1, 12.8], ["Ti", -8.35, -6.11, 6.39], ["Ti", -4.78, -4.08, 17.04], ["Ti", -5.97, -2.04, 6.4], ["Ti", -7.16, -4.09, 4.26], ["Ti", -3.58, 2.06, 6.4], ["Ti", -4.79, 0.01, 4.27], ["Ti", -5.96, -6.13, 10.66], ["Ti", -7.15, -8.17, 8.54], ["Ti", -3.59, -2.04, 10.67], ["Ti", -4.77, -4.09, 8.53], ["Ti", -10.71, -2.02, 14.91], ["Ti", -11.91, -4.09, 12.77], ["Ti", -8.34, 2.06, 14.93], ["Ti", -9.54, 0.01, 12.79], ["Ti", -5.96, 6.15, 14.93], ["Ti", -7.16, 4.1, 12.8], ["Ti", -8.34, -2.03, 19.19], ["Ti", -4.76, 8.19, 12.8], ["Ti", -10.73, -2.04, 6.39], ["Ti", -7.15, 0.02, 17.05], ["Ti", -8.35, 2.05, 6.4], ["Ti", -4.77, 4.11, 17.06], ["Ti", -5.96, 6.15, 6.4], ["Ti", -7.16, 4.1, 4.27], ["Ti", -8.35, -2.04, 10.66], ["Ti", -9.54, -4.08, 8.52], ["Ti", -5.97, 2.06, 10.66], ["Ti", -7.16, 0.01, 8.53], ["Ti", 1.21, -2.05, 10.66], ["Ti", -11.93, 4.11, 12.8], ["Ti", -8.36, 10.26, 14.95], ["Ti", -9.56, 8.19, 12.81], ["Ti", -10.73, 2.07, 19.18], ["Ti", -11.92, 0.04, 17.05], ["Ti", -13.12, 2.05, 6.4], ["Ti", -9.54, 4.11, 17.06], ["Ti", -10.74, 6.13, 6.4], ["Ti", -7.16, 8.2, 17.07], ["Ti", -13.1, -2.03, 10.66], ["Ti", -14.3, -4.09, 8.5], ["Ti", -10.73, 2.06, 10.66], ["Ti", -11.93, 0.01, 8.53], ["Ti", -8.35, 6.13, 10.67], ["Ti", -9.54, 4.1, 8.53], ["Ge", -15.5, -3.39, 10.64], ["Ge", -1.19, -0.68, 10.67], ["Ge", -2.39, -1.35, 4.27], ["Ge", -8.35, -8.87, 6.39], ["Ge", -8.37, 8.88, 10.65], ["Ge", -7.13, 9.57, 12.83]]}, "notes_on_the_results": {"doubts": ["This method couldn't resolve the resistivity, so none is given. The perfect crystal should give zero, but on average over the functionals it gives over half as much as these cells, as the fit can take low transitions between a crystal's own bands for scattering."]}, "run_times": ["relaxations with the learned potential PET-MAD, and not DFT, 4 runs (210 atoms): 27 to 38 s each on 4 vCPUs (AMD EPYC, Intel Xeon).", "PBEsol relaxation, in VASP, 4 runs (210 atoms): 601 to 4,176 s each on 32 vCPUs (AMD EPYC, Intel Xeon).", "r²SCAN single point with optical matrix elements, in VASP, 6 runs (210 atoms): 1,740 to 3,762 s each on 32 vCPUs (AMD EPYC, Intel Xeon).", "PBEsol single point with optical matrix elements, in VASP, 6 runs (210 atoms): 1,251 to 2,346 s each on 32 vCPUs (AMD EPYC).", "LDA single point with optical matrix elements, in VASP, 6 runs (210 atoms): 875 to 2,272 s each on 32 vCPUs (AMD EPYC, Intel Xeon)."]}